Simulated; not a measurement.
{"formula": "Rb3SrCa2Cl9", "space_group": "P-3m1", "property": "electric field gradients and quadrupole couplings", "method": {"name": "r²SCAN+rVV10", "program": "dft", "known_error": "In our tests on 74 crystals, 83 quadrupole couplings of various elements lay typically 10% from the measured ones, and within 25% four times in five, though small ones can be far off."}, "notes": ["The gradients are for atoms at rest. Vzz is the tensor's principal value of largest size. A coupling is the size of eQVzz/h, for the isotope's tabulated quadrupole moment Q (Stone, IAEA, INDC(NDS)-0833, 2021). A site's number counts its element's sites in the structure's order.", "The remaining notes are on the crystal's structure and ground state.", "The gap of a halide in r²SCAN+rVV10 is typically 25 to 35% too narrow, by our tests."], "values": {"sites": {"Rb1": {"Vzz_1e21_V_per_m2": -0.188, "asymmetry": 0.0, "isotope": "87Rb", "quadrupole_coupling_size_MHz": 0.607, "highest_NQR_line_MHz": 0.303}, "Rb2": {"Vzz_1e21_V_per_m2": 0.23, "asymmetry": 0.0, "isotope": "87Rb", "quadrupole_coupling_size_MHz": 0.751, "highest_NQR_line_MHz": 0.376}, "Sr": {"Vzz_1e21_V_per_m2": -1.3, "asymmetry": 0.0, "isotope": "87Sr", "quadrupole_coupling_size_MHz": 9.58, "highest_NQR_line_MHz": 1.6}, "Ca": {"Vzz_1e21_V_per_m2": 0.115, "asymmetry": 0.0, "isotope": "43Ca", "quadrupole_coupling_size_MHz": 0.114, "highest_NQR_line_MHz": 0.024}, "Cl1": {"Vzz_1e21_V_per_m2": 2.5, "asymmetry": 0.13, "Vzz_axis": "towards a neighbouring Ca", "isotope": "35Cl", "quadrupole_coupling_size_MHz": 4.93, "highest_NQR_line_MHz": 2.47}, "Cl2": {"Vzz_1e21_V_per_m2": 1.67, "asymmetry": 0.23, "Vzz_axis": "along its bonds to Ca and Sr", "isotope": "35Cl", "quadrupole_coupling_size_MHz": 3.3, "highest_NQR_line_MHz": 1.66}}}, "structure": {"cell": {"a": 7.641, "c": 9.459}, "sites": [["Rb", "1a", 0, 0, 0], ["Rb", "2d", "1/3", "2/3", 0.3151], ["Sr", "1b", 0, 0, 0.5], ["Ca", "2d", "1/3", "2/3", 0.8388], ["Cl", "3e", 0.5, 0, 0], ["Cl", "6i", 0.1692, 0.8308, 0.6769]], "relaxed_in": "r²SCAN+rVV10", "starting_structure": "a calculated one from the Alexandria database"}, "ground_state": {"method": "r²SCAN+rVV10", "program": "dft", "energy_above_hull_meV_per_atom": 48, "magnetic_order": "none"}, "notes_on_the_results": {"notes": ["By Löwdin's projections, Cl1's p orbital along the axis of Vzz holds 1.82 electrons, and the two across it 1.90 each on average; Cl2's p orbital along the axis of Vzz holds 1.82 electrons, and the two across it 1.89 each on average. These counts move charge from anions to cations, so they compare only between sites with like neighbours, and to about 0.03 electron. In our tests an imbalance of under 0.2 electron followed the gradient poorly."]}, "run_times": {"this_property": ["r²SCAN+rVV10 single point with electric field gradients (15 atoms, 100 k-points): 22 s on 4 vCPUs (Intel Xeon).", "r²SCAN+rVV10 single point (15 atoms, 100 k-points): 40 s on 4 vCPUs (Intel Xeon).", "Together these used 4.1 vCPU-minutes."]}}